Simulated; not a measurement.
{"formula": "Au2InAlTe4", "space_group": "I-4", "property": "Bader charges", "method": {"name": "r²SCAN+rVV10, with Bader's analysis of the density", "program": "our DFT code", "known_error": "In our tests on over 100 crystals, our DFT code's and VASP's mean charges of an element differed by 0.01 e in the median, and by about 0.3 e at most, in perchlorates, where our DFT code's match a calculation with all the electrons."}, "notes": ["A Bader charge is not an oxidation state: in a salt it's usually smaller, and in an alloy it also counts how the atoms share the space.", "Our own script averages the atoms' charges, and gives any maximum of the density on a bond between two like atoms of a non-metal or metalloid to those atoms.", "The values leave out spin–orbit coupling.", "The remaining notes are on the crystal's structure and ground state.", "The ground state's two gaps alone don't show whether spin–orbit coupling has inverted the bands.", "Without spin–orbit coupling, a narrow gap in r²SCAN+rVV10 of a compound of Sb, Te, Hg or Tl can be too wide as well as too narrow.", "With spin–orbit coupling a gap in r²SCAN+rVV10 is usually too narrow, unless the bands are inverted, so it needn't be nearer the real one than the gap without."], "values": {"mean_charges_e": {"Au": -0.24, "In": 0.81, "Al": 1.95, "Te": -0.57}, "mean_basin_volumes_Å3": {"Au": 29.2, "In": 24.5, "Al": 9.0, "Te": 39.3}}, "structure": {"cell": {"a": 6.312, "c": 12.503}, "sites": [["Au", "2a", 0, 0, 0], ["Au", "2c", 0, 0.5, 0.25], ["In", "2b", 0, 0, 0.5], ["Al", "2d", 0, 0.5, 0.75], ["Te", "8g", 0.2375, 0.2502, 0.8694]], "relaxed_in": "r²SCAN+rVV10", "starting_structure": "a calculated one from the Open Quantum Materials Database"}, "ground_state": {"method": "r²SCAN+rVV10", "program": "our DFT code", "energy_above_hull_meV_per_atom": 46, "magnetic_order": "none"}, "run_times": {"this_property": ["Our DFT code, r²SCAN+rVV10 single point with Bader charges (8 atoms, 144 k-points): 32 s on 4 vCPUs (AMD EPYC)."]}}